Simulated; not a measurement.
{"formula": "La6InGa", "space_group": "P4/mmm", "property": "relaxed structure and formation energy", "method": {"name": "r²SCAN", "program": "dft", "known_error": "On alloys and other crystals with few anions or none in our tests, it missed measured formation enthalpies by 0.05 eV per atom and volumes by 1.5% on average. Its competing phases and elements may have used any of our builds. Put on one zero, their energies agreed within 0.13 meV per atom in nine of ten, but about one magnetic run in fifty ended in another state."}, "notes": ["A learned potential took the relaxation's first steps, and DFT finished it. No distortion of lower symmetry was looked for, except any that an order of spins or orbitals brings, so the crystal may be unstable against one.", "The hull is built from a list of measured and predicted phases of these elements, in the same method. Most of those were relaxed by a learned potential and then loosely by DFT, which in a few left the potential's cell as it was.", "The states at the Fermi level are averaged over about 0.1 eV.", "A label such as La1 counts that element's sites, in the structure's order.", "The formation energy is relative to double hcp La, tetragonal In and α-Ga.", "Our list of phases has no other structure of this formula, so none was compared."], "caution": "Some of these results are doubtful; see the notes after them.", "values": {"formation_energy_eV_per_atom": -0.345, "energy_above_hull_meV_per_atom": 41, "cohesive_energy_eV_per_atom": 3.95, "band_gap_eV": 0.0, "states_at_fermi_level_per_eV_per_atom": 1.29, "unenhanced_sommerfeld_coefficient_mJ_per_K2_per_mol_of_atoms": 3.04, "density_g_per_cm3": 6.72, "volume_Å3_per_atom": 31.43, "magnetic_order": "ferromagnetic", "kind_of_order_is_decided_in_this_method": false, "net_moment_μB_per_formula_unit": 1.31, "dimensions_of_bonding": 3, "is_polar": false, "nearest_neighbours_Å": {"La–Ga": 3.49, "La–La": 3.49, "La–In": 3.54}, "neighbours": {"La1": "4 In at 3.54 Å and 8 La at 3.59 Å [cuboctahedron]", "La2": "8 La at 3.49 Å and 4 Ga at 3.54 Å [cuboctahedron]", "La3": "8 La (2 at 3.49, 4 at 3.54 and 2 at 3.59 Å), 2 Ga at 3.49 Å and 2 In at 3.59 Å [cuboctahedron]", "In": "12 La (4 at 3.54 and 8 at 3.59 Å) [cuboctahedron]", "Ga": "12 La (8 at 3.49 and 4 at 3.54 Å) [cuboctahedron]"}, "lowest_mixture_of_other_formulas": [{"formula": "La3Ga", "space_group": "P2_1/c", "share_of_atoms": 0.5, "formation_energy_eV_per_atom": -0.38, "structure_is_from": "our own calculations"}, {"formula": "La3In", "space_group": "P6_3/mmc", "share_of_atoms": 0.5, "formation_energy_eV_per_atom": -0.392, "structure_is_by_analogy": true}], "energy_above_that_mixture_meV_per_atom": 41}, "structure": {"cell": {"a": 5.012, "c": 10.008}, "sites": [["La", "1a", 0, 0, 0], ["La", "1b", 0, 0, 0.5], ["La", "4i", 0, 0.5, 0.2574], ["In", "1c", 0.5, 0.5, 0], ["Ga", "1d", 0.5, 0.5, 0.5]], "relaxed_in": "r²SCAN", "before_relaxation": {"source": "a calculated one from the Alexandria database", "space_group": "P4/mmm", "cell": {"a": 5.006, "c": 9.992}, "sites": [["La", "1a", 0, 0, 0], ["La", "1b", 0, 0, 0.5], ["La", "4i", 0, 0.5, 0.2573], ["In", "1c", 0.5, 0.5, 0], ["Ga", "1d", 0.5, 0.5, 0.5]]}}, "notes_on_the_results": {"notes": ["The La₃In in the mixture lies 6 meV per atom below a measured form, which is in space group Pm-3m (COD 1538828).", "The magnetic order is undecided, since the lowest states are too close to rank with confidence. DFT often gives a metal weak moments that the real one lacks, so this one's may not be real."]}, "run_times": {"relaxation_and_ground_state": ["The learned potential PET-MAD, first guess at the structure, which DFT may not use (8 atoms): 10 s on 4 vCPUs (AMD EPYC).", "r²SCAN single point, 11 runs: from 11 s (8 atoms, 128 k-points, light settings) to 59 s (8 atoms, 384 k-points, spin-polarised) on 4 vCPUs (AMD EPYC), summing to 6.2 min.", "r²SCAN relaxation (8 atoms, 144 k-points, spin-polarised, 6 steps): 41 s on 16 vCPUs (AMD EPYC).", "r²SCAN single point with band energies (8 atoms, 384 k-points, bands at 93 k-points, spin-polarised): 26 s on 16 vCPUs (AMD EPYC).", "Together these used 43 vCPU-minutes."]}}